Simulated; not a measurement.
{"film": "CuAl2", "face": "θ-CuAl₂(101)", "precursor": "Cu(dmap)2", "co_reactants": ["Al(CH3)3", "H2"], "abbreviations": {"Hdmap": "1-dimethylamino-2-propanol, C5H13NO", "dmap": "1-dimethylamino-2-propoxide, C5H12NO"}, "about": "A calculated cycle of thermal atomic layer deposition (ALD), in growth on one face of the film itself, so it says nothing of nucleation on another material. Its values are calculated, and use a measurement only where they say so. The precursor and the process may never have been tried, and volatility wasn't calculated. * marks an adsorbed species, (g) a gas and (s) a solid. Formulas show which atoms are joined, and no multiple bonds.", "caveat": "In rev-vdW-DF2's tests of this slab with Cl, CO and an adatom, a finer k-mesh than the energies' moved an energy of adsorption by up to 0.03 eV (2.5%), a wider cell (where the site was the same) by 0.01 eV (1.1%), and more held layers by 0.11 eV (10.4%), where the percentages are of those energies' mean size. By rev-vdW-DF2's static energies this ending would take up more Al even at the film's Al-poor limit, so a lone fragment here binds to a face that would probably be partly covered. The film is taken to be this form of the crystal, though it may grow in another, or be amorphous.", "series": ["Thermal ALD on θ-CuAl₂(101) with Al(CH3)3 and then H2, in which the metal's precursor changes", "Thermal ALD on θ-CuAl₂(101) from Cu(dmap)2, in which the co-reactant changes", "Thermal ALD from Cu(dmap)2 and Al(CH3)3 and then H2, in which the film or its face changes"], "conditions": "Cu(dmap)2 at 10 Pa for 2 s, then Al(CH3)3 at 100 Pa for 10 s, then H2 at 100 Pa for 10 s, each followed by 5 s in vacuum. Single Al(CH3)3 units are in equilibrium with larger molecules, which are taken to land as such units with no barrier.", "method": {"slab": "The slab was cut from the crystal at rev-vdW-DF2's lattice (a = 6.044, c = 4.870 Å), and is 6.3 Å thick, with its lowest 42% of atoms held and Al and Cu outermost. In rev-vdW-DF2 its surface energy is 20% above that of the lowest face that was tried, (001), at chemical potentials midway between those of the film's equilibria with its two neighbouring solids.", "dft": "Plane-wave PAW DFT in our DFT code. Each adsorbed fragment and each step was calculated alone on a slab about 11 to 14 Å wide. Learned potentials proposed poses and paths, and rev-vdW-DF2 gave the structures and the adsorbates' harmonic vibrations. r²SCAN+rVV10, optB88-vdW and RPBE are single points on those. optB88-vdW is close kin to rev-vdW-DF2, so their agreement shows little. RPBE has no dispersion, and can leave a molecule unbound on those structures, which acts as a false barrier to its landing, so its kinetics means little for bulky precursors.", "network": "The steps were listed by rule: the loss of each ligand, the scissions of small fragments, chosen transfers of H and of ligands, and the ways to volatile products. A step outside that list may be faster. A metal complex or silane that any of our cycles doses is taken only in the pose in which it lands, even where a step makes it on the face. Some have a form that is lower by 0.2 to about 2 eV, so such a step can be far too slow. A larger ligand breaks down only by the one or two routes that a rough search with the learned potential PET-MAD found easiest, and takes H in one order. That choice matters: for one Ru precursor, adding other cycles' carbon fragments cut the growth 7 to 600 times, and the precursor's own deposition thousands of times. The co-reactant by itself runs on all this cycle's steps, which depend on the precursor's ligands, so its own deposit, and whether growth counts as self-limited, can differ greatly between cycles on one face.", "rates": "Harmonic transition-state theory, on the adsorbates' own modes less a saddle's lowest, with those under 50 cm⁻¹ raised to that, and ideal gases with their full entropy. There's no tunnelling, and equivalent paths count once. Diffusion and a molecule's landing in its adsorbed state are assumed to have no barrier. An atom joins or leaves a solid, with no barrier, as a bare adatom. On a flat face a lone one usually lies well above the solid, so the last ligand may leave more easily at a real step or island. A metal atom can also do so with one of the face's O, as at a kink, and in a further run with one halogen. Either can give etching, which may or may not be real. Where DFT's layers of a compound film's own elements, or of Al or Zn, gather into islands, atoms also pass straight between those and the solids, which can speed etching as well as growth, though a step's values are a lone adatom's. Other atoms first have to leave theirs.", "simulation": "Our own mean-field rate equations, with 15 sites a nm² and nothing fitted to measurements, ran from the clean face for up to 100 cycles. Residues can go on building up for thousands, so even a growth that isn't marked as still changing may later fall, or stop. By-products never return, one with a metal, Si or B but no C or H leaves no faster than its vapour pressure in that functional allows (where it isn't also a reactant, and the calculated solids and 100 Pa of O2 can make it up; RPBE's is often many powers of ten above the others', and can give false etching), and the face keeps its structure. In a cycle, residues stay on top and block the face, and a solid that their chemical potentials favour is only noted. The precursor was also run by itself, on the steps that all its cycles on this face share, and once more with its metal's carbides, nitrides, oxides and phosphides free to grow and one atomic layer of the film within reach. Any carbon of its own can also become graphite, with no barrier, in a third such run, and in no other. In those three its own O, and its N except on a nitride, are crowded as its other fragments are. No other solid has a surface of its own, so the model can miss the growth of an oxide that ends a real window. The cycles ended sooner only where they repeated exactly, or were very slow to integrate. Any others are marked as still changing if their deposit varied by over 5% plus 0.005 atoms a nm² in the last 30, unless they swing. A swing's mean can depend on the time steps. The metal and each calculated compound of the film's two elements can grow, with no barrier to nucleation or to mixing, though a bare metal atom reaches a compound only through its pure solid, and one atomic layer of the earlier film can react in each cycle, or in the whole of a reactant's run by itself. Many windows rest on that depth. Bare foreign adatoms that are under 1e-20 a site name no solid, unless the face also holds islands of them, or bare carbon chains.", "crowding": "A fragment's binding weakens as in DFT's layers of it, or of one with the same two or more atoms other than H, and steeply beyond the densest, which a small cell can make too sharp for a large ligand. Any other, and NH3, is raised by the layer's spreading pressure times its van der Waals footprint, and if it's volatile by at most its binding. Any attraction in DFT's layers is left out, unless single atoms gather into islands. A gas with a calculated vapour pressure counts as volatile above 1e-4 Pa, a sharp switch that can itself start or stop the growth. Only this cycle's own layers lend their curves, so another cycle on this face may crowd the same fragment differently. A molecule that may lie on top of the layer takes almost no room, so one that evaporates slowly can pile up past a layer. A metal complex's saddle is raised as its reactants are, and any other by the mean of its two sides. There are no hydrogen bonds between unlike species, so NH3 and H2O are hindered too much. In 5678 of our rev-vdW-DF2 calculations of a fragment or a saddle in a layer of another, made after this rule was chosen, the mean rise was 0.52 eV, and 0.80 eV by this rule, whose mean error was 0.50 eV (77% of the rises' mean size). 40% of those layers were of O, CO, Cl or F, and 75% on pure metals. A full layer can jam, since a step's products need their whole size in it, which can give a false lack of growth. Growth can be very sensitive to those sizes: making one residue 7% smaller cut one cycle's a hundredfold, and giving fragments that differ only in H their own sizes, in place of one, moved some onsets by over 200 K, in several functionals alike. The model also assumes that H crowds only H, that bare metal atoms crowd only each other, that a co-reactant's own O, N, halogen, Si, B, Al or Zn species crowd only each other (but for O beside a halide or oxide precursor), and that all the rest crowd each other. In DFT's layers those groups do crowd each other. The assumption stands in for a real layer's defects and for reactions on top of it, so the groups' amounts can add up to more than a real face holds. One further run has a single group. Where a layer was calculated in two cells, and its lone fragment binds more strongly in the wider one than in the narrower, that gain is left out, as is any smaller repulsion."}, "checks_against_measurements": ["This model missed our pass mark against published processes (70% of each outcome right, and temperatures within 50 K, better than guessing their median and 75% in order). So did an earlier version, whose cases guided its changes. It ran at its own doses, on flat faces, and is fitted to no case, but wasn't built blind to any. Growth counted, self-limited or not, at any temperature that the paper tried, unless one foreign solid stayed favoured. The figures are rev-vdW-DF2's. Its new cases are too few for a pass. Of 6 processes that grew the metal, it grew it in 3, but all of those are just old cases with one more dose. In 6 that grew an oxide or a nitride, it grew no metal, but nothing else either. For 7 precursors, its temperatures of decomposition were a mean 219 K from the published ones (42% of the absolute temperature; +162 K with its sign), or 120 K (23%; +40 K) if their carbon can become graphite, against 85 K for guessing their median. Many of the published ones are only upper bounds, and one is disputed. On the old cases, which are no test of the changes, it grew the metal in 19 of the 24 that did (RPBE in 4, and rev-vdW-DF2 in 2 if every adsorbate crowds every other), and wrongly in 3 of the 11 that didn't. It was off by 78 K (16%; +58 K) in 18 lowest reported temperatures of growth, against 47 K for guessing, and by 267 K (50%; +255 K) in 8 of decomposition, or 126 K (24%; +37 K) with graphite, against 86 K. Temperatures outside 50 to 650 °C count as those ends, and without graphite 9 of the 15 precursors didn't decompose below 650 °C. Most of the processes that grew the metal burn the ligands of Ru, Rh or Ir, and none confirms the model's growth from a chloride, or of a silicide or an aluminide.", "The model also missed our pass mark on published processes for Co, Cu, Ni, Pt, W and four nitrides, with no silicide or aluminide among them. They were listed beforehand, but the model was then changed after runs on closely related cycles, and a few weren't calculated. In rev-vdW-DF2 it grew the metal in 13 of 15 that did (7 if every adsorbate crowds every other, and 4 in RPBE), though two of those were only a Cu precursor's own decomposition. The count stayed at 13 until more of nitrogen's steps were added, which made it 14, but that came after these results had been seen, so the gain is no test. It grew the metal in just 2 of 12 more that had been set aside as poorer tests. It grew a conducting nitride in 2 of 10 that did, and only from 450 °C. Of 28 that gave an oxide, another nitride or nothing, it wrongly grew the conductor in 11 (4 with that crowding), and nothing in 14. With O₂ or O₃ as the only co-reactant, all 12 processes of Co, Cu, Ni and W really gave oxides, but it gave the metal in 7. It was off by a mean 122 K (23% of the absolute temperature; +89 K with its sign) in 11 lowest reported temperatures of growth, most of all on the nitrides, against 79 K for guessing their median. In 11 temperatures of decomposition, many only bounds and none on Cu or Ni, it was off by 264 K (51%; +264 K), or 135 K (26%; +84 K) with graphite, against 66 K. Those figures count as 650 °C the 2 that didn't grow below that, and the 7 that didn't decompose (1 with graphite).", "Against the tabulated enthalpies of 26 whole reactions of 12 precursors (halides, carbonyls and RuO₄), for each molecule of precursor, the mean absolute error was 1.57 eV (47% of the mean size) in rev-vdW-DF2, 1.59 (47%) in r²SCAN+rVV10, 1.94 (57%) in optB88-vdW and 1.76 (52%) in RPBE. Every one was too far uphill in every method, so the methods' spread doesn't show this error. VASP repeated three of them in all but RPBE, and was a further 0.05 to 0.36 eV uphill (2% to 13% of the error). In rev-vdW-DF2, 93 differences between them of over 0.3 eV (5.1 on average) were 15% off, and 95% had the right sign. So rev-vdW-DF2 missed our pass mark (0.5 eV and 15%). For 3 that burn two precursors' ligands, the mean absolute error was 5.53 eV (8.9% of the mean size) in rev-vdW-DF2, 4.46 (7.1%) in r²SCAN+rVV10, 5.67 (9.1%) in optB88-vdW and 4.88 (7.8%) in RPBE. So rev-vdW-DF2 missed our pass mark (the same).", "Against 15 barriers of small molecules on Ru, Rh, Ir and NiAl, derived from measurements (three are those of functionals that match molecular beams, one of them RPBE), the mean absolute error was 0.41 eV (46% of the mean size) in rev-vdW-DF2, 0.50 (55%) in r²SCAN+rVV10, 0.35 (39%) in optB88-vdW and 0.16 (18%) in RPBE. On average rev-vdW-DF2 put the 7 from the gas 0.56 eV (77%) too low, the 5 splittings on the surface 0.29 eV (31%) too low and the 3 recombinations 0.28 eV (22%) too high. In rev-vdW-DF2, 29 differences between them of over 0.2 eV (0.87 on average) were 58% off, and 86% had the right sign. So rev-vdW-DF2 missed our pass mark (0.2 eV and 25%, with differences under 50% off and 85% right in sign). RPBE met it. Trends between faces are barely tested. No measured case had a halogen, a precursor or a large ligand, or was on Mo or a silicide.", "Against 9 binding energies of H, O and small molecules on Ru, Rh and Ir, derived from measurements, the mean absolute error was 0.33 eV (29% of the mean size) in rev-vdW-DF2, 0.49 (43%) in r²SCAN+rVV10, 0.33 (29%) in optB88-vdW and 0.29 (25%) in RPBE. In rev-vdW-DF2, all of them were too strong. RPBE's error is mostly that of NH₃ and two alkanes, which it binds too weakly or not at all. In rev-vdW-DF2, 7 differences between them of over 0.2 eV (0.61 on average) were 25% off, and 100% had the right sign. So rev-vdW-DF2 missed our pass mark (0.2 eV and 25%, with differences under 50% off and 85% right in sign). Trends between faces are barely tested. No measured case had a halogen, a precursor or a large ligand, or was on Mo or a compound."], "this_network": {"fragments": 107, "steps": {"with a saddle": 158, "with no saddle on their lowest proposed path": 2, "with an estimated top": 2}, "layers": 20}, "how_steps_are_given": "Each functional's list is the reaction energy and the barrier (electronic, in eV), and log10 of the rate constant per second at 200, 300 and 400 °C. All are for the bare face, and count from reactants that lie apart, so crowding changes them. A rate is the constant times each reactant's coverage, and a landing's is for one site at its dose's pressure. The bonds and the prefactor are rev-vdW-DF2's, and the prefactor goes with the electronic barrier at 300 °C. The lists of fastest steps rank only scissions, chosen transfers and desorption, and not additions or most other reverse steps, which may be faster.", "cycle": {"simulation": "rev-vdW-DF2's at 275 °C", "outcome": "self-limited growth, off the film's composition, with solid Al2O3 favoured", "its last cycle's balance for each Cu atom, to two figures, without traces but with side reactions, which an endless supply of gas can make huge": "Cu(dmap)2(g) + 2 Al(CH3)3(g) → 0.051 Cu3Al(s) + 0.81 Cu(s) + 2 Al(dmap)(CH3)2(g) + 2.2 CH3(g)", "route": "One closed route along that cycle's net flows, for one unit of Cu. Others run beside it, so its net reaction needn't be the balance. On balance this route takes up no H2.", "net": {"reaction": "Cu(dmap)2(g) + 2 Al(CH3)3(g) → Cu(s) + 2 Al(dmap)(CH3)2(g) + 2 CH3(g)", "electronic energy, and free energy at 200, 300 and 400 °C with each gas at 1 bar, in eV": {"rev-vdW-DF2": [-1.2, -1.73, -1.82, -1.91], "r²SCAN+rVV10": [-1.63, -2.16, -2.25, -2.34], "optB88-vdW": [-1.3, -1.83, -1.92, -2.01], "RPBE": [-0.95, -1.48, -1.57, -1.66]}, "agreement": "The functionals agree on the sign at 300 °C, where they differ by up to 0.68 eV, or 36% of its mean size.", "by_other_methods": {"about": "Enthalpy at 298 K, partly from measurement. The gases and the solid's free atoms are in each method, in Gaussians, with rev-vdW-DF2's vibrations. The atoms condense by their elements' measured enthalpies of sublimation (CRC Handbook, 2000), and a compound forms from its elements in rev-vdW-DF2. It has no spin–orbit coupling, whose lowering of a heavy atom would put deposition further downhill. No rate or simulation uses it. Against the tabulated enthalpies of 12 reductions of gaseous halides and oxides by H₂, the mean absolute error was 0.46 eV (20% of the mean size) in ωB97M-V, 0.55 (23%) in ωB97M(2) and 0.35 (15%) in CCSD(T). So ωB97M-V missed our pass mark (0.5 eV and 15%). On the 26 reactions by which the slabs' methods were checked, the mean absolute error was 0.72 eV (21% of the mean size) in ωB97M-V, 0.85 (25%) in ωB97M(2) and 0.32 (9.4%) in CCSD(T). On the 3 that burn ligands, the mean absolute error was 1.68 eV (2.7% of the mean size) in ωB97M-V, 1.68 (2.7%) in ωB97M(2) and 0.32 (2.1%) in CCSD(T) (on the 1 that gave a value). No scored case had Rh or Ir.", "enthalpy_at_25_°C_eV": {"ωB97M-V": -1.34, "ωB97M(2)": -1.3}}}, "doses": [{"dose": "Cu(dmap)2", "sum": "1/2 Cu9Al4(s) + Cu(dmap)2(g) → 11/2 Cu(s) + 2 Al(dmap)*", "steps": [{"step": "Cu(dmap)2(g) → Cu(dmap)2*", "rev-vdW-DF2": [-4.11, 0.0, 3.7, 3.7, 3.6], "r²SCAN+rVV10": [-4.27, 0.0, 3.7, 3.7, 3.6], "optB88-vdW": [-4.36, 0.0, 3.7, 3.7, 3.6], "RPBE": [-2.34, 0.0, 3.7, 3.7, 3.6]}, {"step": "Cu(dmap)2* → Cu(dmap)* + dmap*, with no saddle by assumption", "note": "Many starts of Cu(dmap)2* fell apart as they relaxed on the learned potential PET-MAD, so the simulation lets it split and rejoin with no saddle, beside any path that has one. DFT didn't test that.", "reaction_energy_eV": {"rev-vdW-DF2": -1.47, "r²SCAN+rVV10": -1.61, "optB88-vdW": -1.38, "RPBE": -1.08}}, {"step": "Cu(dmap)* → Cu* + dmap*", "rev-vdW-DF2": [-0.17, 0.39, 8.9, 9.5, 10.0], "r²SCAN+rVV10": [-0.01, 0.52, 7.4, 8.3, 9.0], "optB88-vdW": [-0.21, 0.35, 9.3, 9.9, 10.3], "RPBE": [-0.08, 0.31, 9.7, 10.2, 10.6], "bonds_at_the_saddle": "Cu–N 2.96 Å", "log10_prefactor": 12.9}, {"step": "1/4 Cu9Al4(s) → 9/4 Cu(s) + Al*", "times": "2", "reaction_energy_eV": {"rev-vdW-DF2": 0.71, "r²SCAN+rVV10": 0.7, "optB88-vdW": 0.69, "RPBE": 0.72}}, {"step": "Al* + dmap* → Al(dmap)*", "times": "2", "rev-vdW-DF2": [-0.37, 0.69, 6.0, 7.3, 8.2], "r²SCAN+rVV10": [-0.49, 0.72, 5.7, 7.0, 8.0], "optB88-vdW": [-0.34, 0.71, 5.9, 7.2, 8.1], "RPBE": [-0.58, 0.37, 9.5, 10.1, 10.6], "bonds_at_the_saddle": "Al–N 3.16 Å", "log10_prefactor": 13.4}, {"step": "Cu* → Cu(s)", "reaction_energy_eV": {"rev-vdW-DF2": 0.0, "r²SCAN+rVV10": 0.02, "optB88-vdW": -0.02, "RPBE": 0.13}}]}, {"dose": "Al(CH3)3", "sum": "9/2 Cu(s) + 2 Al(dmap)* + 2 Al(CH3)3(g) → 1/2 Cu9Al4(s) + 2 Al(dmap)(CH3)2(g) + 2 CH3(g)", "steps": [{"step": "Al(CH3)3(g) → Al(CH3)3*", "times": "2", "rev-vdW-DF2": [-0.87, 0.0, 5.0, 4.9, 4.9], "r²SCAN+rVV10": [-1.08, 0.0, 5.0, 4.9, 4.9], "optB88-vdW": [-0.9, 0.0, 5.0, 4.9, 4.9], "RPBE": [-0.03, 0.0, 0.4, 0.5, 0.7]}, {"step": "Al(CH3)3* → Al(CH3)2* + CH3*, with no saddle by assumption", "times": "2", "note": "Many starts of Al(CH3)3* fell apart as they relaxed on the learned potential PET-MAD, so the simulation lets it split and rejoin with no saddle, beside any path that has one. DFT didn't test that.", "reaction_energy_eV": {"rev-vdW-DF2": -0.31, "r²SCAN+rVV10": -0.38, "optB88-vdW": -0.32, "RPBE": -0.43}}, {"step": "Al(CH3)2* → Al(CH3)* + CH3*", "times": "2", "rev-vdW-DF2": [-0.08, 0.5, 6.3, 7.2, 7.9], "r²SCAN+rVV10": [-0.24, 0.32, 8.2, 8.8, 9.2], "optB88-vdW": [0.03, 0.57, 5.5, 6.6, 7.3], "RPBE": [-0.09, 0.63, 5.0, 6.1, 6.9], "bonds_at_the_saddle": "Al–C 2.56 Å", "log10_prefactor": 11.6}, {"step": "Al(CH3)* → Al* + CH3*", "times": "2", "rev-vdW-DF2": [0.08, 0.76, 3.6, 5.0, 6.0], "r²SCAN+rVV10": [-0.01, 0.9, 2.2, 3.8, 5.0], "optB88-vdW": [0.08, 0.76, 3.7, 5.0, 6.0], "RPBE": [0.22, 0.94, 1.7, 3.4, 4.6], "bonds_at_the_saddle": "Al–C 2.40 Å", "log10_prefactor": 11.7}, {"step": "Al(dmap)* + CH3* → Al(dmap)(CH3)*", "times": "2", "rev-vdW-DF2": [-0.19, 0.76, 3.7, 5.1, 6.1], "r²SCAN+rVV10": [-0.13, 0.95, 1.7, 3.5, 4.7], "optB88-vdW": [-0.29, 0.73, 4.0, 5.3, 6.3], "RPBE": [-0.19, 0.94, 1.8, 3.5, 4.7], "bonds_at_the_saddle": "Al–C 2.60 Å", "log10_prefactor": 11.8}, {"step": "Al(dmap)(CH3)* + CH3* → Al(dmap)(CH3)2*", "times": "2", "rev-vdW-DF2": [0.37, 0.93, 1.8, 3.5, 4.7], "r²SCAN+rVV10": [0.61, 1.19, -1.0, 1.2, 2.8], "optB88-vdW": [0.29, 0.91, 2.0, 3.7, 4.9], "RPBE": [0.32, 0.98, 1.3, 3.1, 4.3], "bonds_at_the_saddle": "Al–C 2.12 Å", "log10_prefactor": 11.7}, {"step": "Al(dmap)(CH3)2* → Al(dmap)(CH3)2(g)", "times": "2", "rev-vdW-DF2": [1.46, 1.46, 3.3, 5.8, 7.5], "r²SCAN+rVV10": [1.68, 1.68, 1.0, 3.9, 5.9], "optB88-vdW": [1.6, 1.6, 1.8, 4.6, 6.5], "RPBE": [0.19, 0.19, 13.0, 13.1, 13.1], "log10_prefactor": 18.6}, {"step": "CH3* → CH3(g)", "times": "2", "rev-vdW-DF2": [2.19, 2.19, -6.5, -2.7, 0.0], "r²SCAN+rVV10": [2.18, 2.18, -6.4, -2.6, 0.1], "optB88-vdW": [2.18, 2.18, -6.4, -2.6, 0.0], "RPBE": [1.79, 1.79, -2.3, 0.8, 2.9], "log10_prefactor": 16.6}, {"step": "9/4 Cu(s) + Al* → 1/4 Cu9Al4(s)", "times": "2", "reaction_energy_eV": {"rev-vdW-DF2": -0.71, "r²SCAN+rVV10": -0.7, "optB88-vdW": -0.69, "RPBE": -0.72}}]}]}, "competing_reactions": {"fastest_steps_of_each_reactant_and_ligand": {"Cu(dmap)2*": [{"step": "Cu(dmap)2* → Cu(dmap)* + dmap*, with no saddle by assumption", "values": "as above"}, {"step": "Cu(dmap)2* → Cu(dmap)* + dmap*", "rev-vdW-DF2": [-1.47, 0.22, 9.9, 10.3, 10.6], "r²SCAN+rVV10": [-1.61, 0.17, 10.4, 10.7, 10.9], "optB88-vdW": [-1.38, 0.21, 9.9, 10.3, 10.6], "RPBE": [-1.08, 0.31, 8.9, 9.5, 9.9], "bonds_at_the_saddle": "Cu–N 2.89 Å", "log10_prefactor": 12.2}, {"step": "Cu(dmap)2* + H* → Cu(dmap)* + Hdmap*", "note": "Its top isn't a converged saddle, but is held where a learned potential's was.", "rev-vdW-DF2": [-0.53, 5.1, 6.5, 7.5], "r²SCAN+rVV10": [-0.58, 0.79, 4.7, 6.1, 7.1], "optB88-vdW": [-0.35, 0.79, 4.7, 6.2, 7.2], "RPBE": [-0.3, 0.79, 4.7, 6.1, 7.1], "log10_prefactor": 13.1}, {"step": "Cu(dmap)2* → Cu(dmap)2(g)", "rev-vdW-DF2": [4.11, 4.11, -24.9, -17.5, -12.3], "r²SCAN+rVV10": [4.27, 4.27, -26.6, -18.9, -13.5], "optB88-vdW": [4.36, 4.36, -27.5, -19.6, -14.1], "RPBE": [2.34, 2.34, -6.1, -1.9, 1.0], "log10_prefactor": 18.7}], "Al(CH3)3*": [{"step": "Al(CH3)3* → Al(CH3)2* + CH3*", "rev-vdW-DF2": [-0.31, 0.02, 12.6, 12.6, 12.7], "r²SCAN+rVV10": [-0.38, 0.01, 12.7, 12.7, 12.7], "optB88-vdW": [-0.32, 0.01, 12.7, 12.7, 12.7], "RPBE": [-0.43, 0.01, 12.7, 12.7, 12.7], "bonds_at_the_saddle": "Al–C 2.79 Å", "log10_prefactor": 12.8}, {"step": "Al(CH3)3* → Al(CH3)3(g)", "rev-vdW-DF2": [0.87, 0.87, 8.7, 10.1, 11.1], "r²SCAN+rVV10": [1.08, 1.08, 6.4, 8.3, 9.5], "optB88-vdW": [0.9, 0.9, 8.4, 9.9, 10.9], "RPBE": [0.03, 0.03, 13.0, 13.1, 13.1], "log10_prefactor": 17.8}], "H2*": [{"step": "H2* → H2(g)", "rev-vdW-DF2": [0.04, 0.04, 11.5, 11.4, 11.4], "r²SCAN+rVV10": [0.04, 0.04, 11.6, 11.5, 11.4], "optB88-vdW": [0.06, 0.06, 11.4, 11.3, 11.3], "RPBE": [-0.01, 0.0, 12.1, 11.9, 11.7], "log10_prefactor": 11.8}, {"step": "H2* → 2 H*", "rev-vdW-DF2": [-0.45, 0.68, 3.5, 4.6, 5.3], "r²SCAN+rVV10": [-0.78, 0.42, 6.2, 6.8, 7.3], "optB88-vdW": [-0.41, 0.79, 2.3, 3.6, 4.5], "RPBE": [-0.34, 0.83, 2.0, 3.3, 4.3], "bonds_at_the_saddle": "H–H 1.23 Å", "log10_prefactor": 10.6}], "dmap*": [{"step": "dmap* → CH3CHCH2N(CH3)CH3* + O*", "rev-vdW-DF2": [-0.69, 1.14, 2.2, 4.1, 5.5], "r²SCAN+rVV10": [-0.81, 0.94, 4.3, 5.9, 7.0], "optB88-vdW": [-0.81, 1.12, 2.5, 4.3, 5.7], "RPBE": [-0.42, 1.17, 1.9, 3.9, 5.3], "bonds_at_the_saddle": "C–O 2.32 Å", "log10_prefactor": 14.2}, {"step": "dmap* → CH3N(CH3)CH2C(CH3)O* + H*", "rev-vdW-DF2": [0.7, 1.66, -2.6, 0.2, 2.2], "r²SCAN+rVV10": [0.46, 1.66, -2.6, 0.2, 2.2], "optB88-vdW": [0.79, 1.72, -3.2, -0.3, 1.7], "RPBE": [0.86, 1.67, -2.7, 0.1, 2.1], "bonds_at_the_saddle": "C–H 2.13 Å", "log10_prefactor": 14.8}, {"step": "dmap* → CH3N(CH2)CH2CH(CH3)O* + H*", "rev-vdW-DF2": [0.52, 1.68, -3.5, -0.6, 1.4], "r²SCAN+rVV10": [0.41, 1.48, -1.4, 1.1, 2.9], "optB88-vdW": [0.52, 1.79, -4.6, -1.6, 0.6], "RPBE": [0.57, 1.87, -5.5, -2.3, 0.0], "bonds_at_the_saddle": "C–H 1.64 Å", "log10_prefactor": 14.1}], "CH3*": [{"step": "CH3* → CH2* + H*", "rev-vdW-DF2": [0.57, 1.35, -0.9, 1.4, 3.0], "r²SCAN+rVV10": [0.5, 1.33, -0.6, 1.6, 3.2], "optB88-vdW": [0.6, 1.42, -1.6, 0.8, 2.5], "RPBE": [0.72, 1.47, -2.1, 0.4, 2.2], "bonds_at_the_saddle": "C–H 1.92 Å", "log10_prefactor": 13.3}, {"step": "CH3* → CH3(g)", "values": "as above"}]}, "the_precursor_alone": {"about": "One dose and purge of the precursor on the clean face at 400 °C, in rev-vdW-DF2's simulation.", "gases_given_off_less_taken_up_per_nm2": {"Cu(dmap)2(g)": -28, "Hdmap(g)": 24, "CH3N(CH3)CH2C(CH3)O(g)": 14, "CH3CHCHN(CH3)CH3(g)": 13, "CH3CHCH2(g)": 2.2, "H2(g)": 1.9, "CH3NCH2(g)": 1.7}, "left_on_each_nm2": {"O*": 15, "Cu*": 6.5, "Al(dmap)*": 2.5}, "one_of_its_routes": "1/5 CuAl2(s) + Cu(dmap)2(g) → 2/5 Cu3Al(s) + Hdmap(g) + CH3N(CH3)CH2C(CH3)O(g)", "steps": [{"step": "Cu(dmap)2(g) → Cu(dmap)2*", "values": "as above"}, {"step": "Cu(dmap)2* → Cu(dmap)* + dmap*, with no saddle by assumption", "values": "as above"}, {"step": "Cu(dmap)* → Cu* + dmap*", "values": "as above"}, {"step": "dmap* → CH3N(CH3)CH2C(CH3)O* + H*", "values": "as above"}, {"step": "dmap* + H* → Hdmap*", "rev-vdW-DF2": [0.94, 1.28, 0.6, 2.9, 4.5], "r²SCAN+rVV10": [1.03, 1.44, -1.1, 1.5, 3.3], "optB88-vdW": [1.04, 1.37, -0.4, 2.1, 3.8], "RPBE": [0.78, 1.22, 1.3, 3.5, 5.0], "bonds_at_the_saddle": "O–H 1.38 Å", "log10_prefactor": 14.2}, {"step": "Hdmap* → Hdmap(g)", "rev-vdW-DF2": [1.43, 1.43, 3.9, 6.3, 8.0], "r²SCAN+rVV10": [1.63, 1.63, 1.7, 4.6, 6.5], "optB88-vdW": [1.52, 1.52, 2.9, 5.5, 7.4], "RPBE": [0.16, 0.16, 13.0, 13.1, 13.1], "log10_prefactor": 18.9}, {"step": "CH3N(CH3)CH2C(CH3)O* → CH3N(CH3)CH2C(CH3)O(g)", "rev-vdW-DF2": [2.09, 2.09, -1.0, 2.7, 5.2], "r²SCAN+rVV10": [2.41, 2.41, -4.5, -0.2, 2.8], "optB88-vdW": [2.16, 2.16, -1.9, 2.0, 4.7], "RPBE": [0.48, 0.48, 13.0, 13.1, 13.1], "log10_prefactor": 21.0}, {"step": "Cu* → Cu(s)", "values": "as above"}, {"step": "3/5 CuAl2(s) → 1/5 Cu3Al(s) + Al*", "times": "1/3", "reaction_energy_eV": {"rev-vdW-DF2": 0.17, "r²SCAN+rVV10": 0.07, "optB88-vdW": 0.18, "RPBE": 0.17}}, {"step": "3 Cu(s) + Al* → Cu3Al(s)", "times": "1/3", "reaction_energy_eV": {"rev-vdW-DF2": -0.78, "r²SCAN+rVV10": -0.77, "RPBE": -0.78}}]}, "by_thermodynamics": {"about": "Each reactant's most favourable overall reaction by itself or with the film, whatever its rate, among the calculated solids and this network's gases, by rev-vdW-DF2's free energy at 300 °C.", "Cu(dmap)2": {"reaction": "53/3 CuAl2(s) + Cu(dmap)2(g) → 2/3 Al2O3(s) + 10/3 Al4C3(s) + 56/3 CuAl(s) + 2 AlN(s) + 12 H2(g)", "electronic energy, and free energy at 200, 300 and 400 °C with each gas at 1 bar, in eV": {"rev-vdW-DF2": [-14.65, -22.4, -23.42, -24.47], "r²SCAN+rVV10": [-16.7, -24.45, -25.47, -26.52], "optB88-vdW": [-17.44, -25.18, -26.21, -27.25], "RPBE": [-9.52, -17.27, -18.29, -19.34]}, "agreement": "The functionals agree on the sign at 300 °C, where they differ by up to 7.92 eV, or 34% of its mean size."}, "Al(CH3)3": {"reaction": "3 CuAl2(s) + Al(CH3)3(g) → Al4C3(s) + 3 CuAl(s) + 9/2 H2(g)", "electronic energy, and free energy at 200, 300 and 400 °C with each gas at 1 bar, in eV": {"rev-vdW-DF2": [-0.13, -2.18, -2.44, -2.7], "r²SCAN+rVV10": [-0.29, -2.34, -2.6, -2.87], "optB88-vdW": [-0.52, -2.57, -2.83, -3.1], "RPBE": [1.31, -0.74, -1.0, -1.27]}, "agreement": "The functionals agree on the sign at 300 °C, where they differ by up to 1.83 eV, or 83% of its mean size."}, "H2": "none"}, "decomposition_in_the_gas": {"method": "Single points in Gaussian bases in our DFT code, on PBE0-D3(BJ) structures, for the single steps that a search with the learned potential OrbMol-v2 found likeliest. Saddles have transition-state theory's rates, and bonds that break without one a ceiling, from rejoining at every collision. The rates are for 10 Pa of the vapour in 100 Pa of N2, and are forward ones alone, so less is lost where the products rejoin. Surfaces, chains and routes of several steps aren't counted, and can be far faster. Against 5 measured rates of silanes' and aluminium alkyls' eliminations at high pressure, the rates were off by a mean factor of 18.1 in ωB97M-V, 19.8 in PBE0-D3(BJ) and 86.0 in r²SCAN-D4. As free-energy barriers, in ωB97M-V, 8 differences between them of over 0.2 eV (0.68 on average) were 29% off, and 100% had the right sign. So ωB97M-V missed our pass mark (tenfold, with differences under 50% off and 85% right in sign). No transition metal's rate was checked, nor the slowing at low pressure. These rates aren't in the simulation.", "Cu(dmap)2": {"fastest_at_400_°C": "Cu(dmap)2 → CuH(dmap) + CH3N(CH3)CH2C(CH3)O", "log10 of the calculated channels' forward rate per second at 200, 300 and 400 °C": {"ωB97M-V": [-3.4, -0.4, 1.7], "PBE0-D3(BJ)": [-2.5, 0.4, 2.4], "r²SCAN-D4": [-1.3, 1.3, 3.2], "ωB97M(2)": [-3.2, -0.2, 1.9]}}, "Al(CH3)3": {"fastest_at_400_°C": "Al(CH3)3 → Al(CH3)2 + CH3", "log10 of a ceiling on the calculated channels' forward rate per second at 200, 300 and 400 °C": {"ωB97M-V": [-21.6, -14.8, -9.9], "PBE0-D3(BJ)": [-18.9, -12.6, -8.1], "r²SCAN-D4": [-17.6, -11.4, -7.1], "ωB97M(2)": [-21.1, -14.3, -9.6], "CCSD(T)": [-20.3, -13.7, -9.0]}}, "H2": {"fastest_at_400_°C": "H2 → 2 H", "log10 of a ceiling on the calculated channels' forward rate per second at 200, 300 and 400 °C": {"ωB97M-V": [-39.8, -31.6, -25.8], "PBE0-D3(BJ)": [-38.0, -30.1, -24.5], "r²SCAN-D4": [-39.4, -31.3, -25.6], "ωB97M(2)": [-39.8, -31.6, -25.8], "CCSD(T)": [-40.2, -31.9, -26.1]}}}}, "simulated_growth": {"about": "Simulated every 25 °C. Growth is the metal's atoms a nm² in the last cycle, and counts from 0.15. It's unlimited, as in chemical vapour deposition, if it's over 30 or if a dose of the precursor by itself still deposits over a quarter as much after 200 to 1,900 s of it, on the shared steps, which lack any traps or routes that this cycle's add. That deposit may then still be changing, by tenfold or more. What one reactant deposits otherwise is named at about that share, and etching is a net loss of the metal. Such rates assume an endless supply of gas. Self-limited growth needn't be saturated, since the cycle may clear the residues that stop a reactant by itself. A window is where growth is self-limited, the metal's share of the deposit is within 9 at.% of the film's, the precursor doesn't go on depositing with its residues, and no foreign solid is named. One is named only if it's favoured at the end of every dose (in unlimited growth, of the precursor's), among the elements and the incomplete set of compounds, nearly all binary, that were calculated. The face also has to hold over one atom a nm² of each of its foreign elements, even if only in whole ligands, so a solid may be favoured within a window too. Of several, the one that gains most for each of its atoms is named, though another may be more stable. Where the cycles swing, and no solid passes that test in all of them, one that passes it in over half of them is named. Wherever growth passed those tests as self-limited, up to five cycles were also run with the precursor's dose 100 times as long, and likewise with that of any co-reactant with Al or Zn. The precursor's part of a deposit is its metal, and that co-reactant's is all the rest. Unless that part was then under 4.5 atoms a nm², or under 7.5 times the usual growth, whole runs followed with the dose 10 and 100 times as long, and one that swings gives its mean. A rise from one length to the next is steep if each usual dose's length adds over 0.15 atoms a nm², and over a quarter of the usual growth. Growth doesn't count as self-limited where that part passes 45 atoms a nm² (80 for the precursor on a metal, with a co-reactant of Si or B, or with one of Al or Zn where the precursor alone deposits under 0.15) with or after a steep rise, even if it then levels off. Where the hundredfold dose gave under 45, but over 13.5 and over 22.5 times the usual growth, a dose 1,000 times as long was run too, which counts only if its own rise is steep. All those runs start from the clean face, which a longer dose can poison sooner, so a rise can be missed. The amounts are given up to 400 °C, and not for the further runs. All four functionals put every checked deposition from a halide, a carbonyl or RuO4 too far uphill, by about half of its enthalpy's mean size, so a lack of growth, or etching, may be false even where they agree.", "doubt": "As the precursor lands, a ligand already lets go of much of its hold on the metal, so its binding includes that, and its first barriers aren't those of the whole molecule. Whether a search finds such a form is partly chance, and can make similar precursors' binding differ by over 2 eV. The precursor's carbon has no sink in the model's main runs, so any that stays shuts the face, and limits the growth by assumption. A lack of deposition by the precursor alone, or a window's upper end, is therefore no sign that it's stable. In the other limit, if its carbon can also become graphite with no barrier, which may be too easy, the precursor alone still stops up to 650 °C in rev-vdW-DF2. Other residues, or fragments that don't reach bare C, can still shut the face, so that is no sign of stability either. In rev-vdW-DF2 at 300 to 325 °C a dose converts or removes nearly all of the main solid in the one layer within reach, so with a deeper reach it might go on. Near or below the simulated amounts of Cu*, dmap* and O*, DFT's layers rebuild the face or react, so their saturation is unsure, and a real face may go on reacting.", "rev-vdW-DF2": {"outcomes": {"50 to 100 °C": "no growth of CuAl2, with solid C favoured", "125 °C": "self-limited growth, off the film's composition, with solid C favoured", "150 to 225 °C": "no growth of CuAl2", "250 °C": "self-limited growth, off the film's composition", "275 °C": "self-limited growth, off the film's composition, with solid Al2O3 favoured", "300 to 325 °C": "self-limited growth, off the film's composition, with solid Al2O3 favoured; a dose converts or removes nearly all of the main solid within reach, so the amounts may depend on that assumed depth", "350 °C": "growth, off the film's composition, with solid Al2O3 favoured; the co-reactant by itself, from the clean face, goes on depositing its own metal", "375 to 400 °C": "growth, with solid Al2O3 favoured; the co-reactant by itself, from the clean face, goes on depositing its own metal", "425 to 450 °C": "growth, off the film's composition, with solid Al2O3 favoured; the co-reactant by itself, from the clean face, goes on depositing its own metal", "475 to 525 °C": "the cycles deposit an excess of the co-reactant's metal, off the film's composition, with solid Al2O3 favoured; the co-reactant by itself, from the clean face, goes on depositing its own metal", "550 to 625 °C": "the cycles deposit an excess of the co-reactant's metal, off the film's composition, with solid Al2O3 favoured; a dose converts or removes nearly all of the main solid within reach, so the amounts may depend on that assumed depth; the co-reactant by itself, from the clean face, goes on depositing its own metal", "650 °C": "the cycles deposit an excess of the co-reactant's metal, off the film's composition; a dose converts or removes nearly all of the main solid within reach, so the amounts may depend on that assumed depth; the co-reactant by itself, from the clean face, goes on depositing its own metal"}, "°C": [100, 150, 200, 250, 300, 350, 400], "Cu in a cycle": [-0.0078, 0.13, 0.14, 0.31, 0.82, 1.2, 1.2], "Al in a cycle": [-0.019, 0, 0, 0.006, 0.36, 0.67, 2.2], "Cu from the precursor alone, with no sink for its carbon": [0, 0.012, 0.027, 0.027, 0.024, 0.013, 0.027], "Cu from the precursor alone, if its residues can form solids, and its carbon graphite, with no barrier": [0, 0.012, 0.027, 0.028, 0.026, 0.014, 0.0084], "atoms from Al(CH3)3 alone, in one dose after a long exposure of the clean face": [0, 0, -0.027, 0, 0.025, 0.36, 3.6], "atoms a nm² in a cycle with longer doses of Al(CH3)3": {"325 °C": {"times as long": [10, 100], "Cu": [0.94, 1.2, 1.3], "Al": [0.42, 1.4, 7.8]}}, "still_changing_in_the_last_cycle": "125 to 150, 200 to 325, 400 and 450 °C", "earlier_cycles_that_did_grow_where_the_last_doesn't,_if_ten_or_more": {"150 °C": 72, "175 °C": 17, "200 °C": 87, "225 °C": 80}, "where_the_layer_swings_from_cycle_to_cycle_so_that_the_last_ones'_mean_is_given": "425 °C", "C left in broken ligands by its first dose": [0.4, 1.1, 0.012, 0.0088, 0.02, 0.034], "at_100_°C_where_the_cycles_give_no_growth": {"left_on_each_nm2": {"O*": 7.1, "Cu*": 4.9, "Al(dmap)*": 2.5, "dmap*": 1.8}}}, "r²SCAN+rVV10": {"outcomes": {"50 to 75 °C": "self-limited growth, off the film's composition, with solid C favoured", "100 °C": "no growth of CuAl2, with solid C favoured", "125 °C": "self-limited growth, off the film's composition, with solid Al2O3 favoured", "150 to 200 °C": "growth, off the film's composition, with solid Al2O3 favoured; the co-reactant by itself, from the clean face, goes on depositing its own metal", "225 °C": "growth, off the film's composition, with solid Al2O3 favoured; a dose converts or removes nearly all of the main solid within reach, so the amounts may depend on that assumed depth; the co-reactant by itself, from the clean face, goes on depositing its own metal", "250 °C": "growth, off the film's composition, with solid Al2O3 favoured; the co-reactant by itself, from the clean face, goes on depositing its own metal", "275 °C": "no growth of CuAl2, with solid C favoured; the co-reactant by itself, from the clean face, goes on depositing its own metal", "300 to 400 °C": "no growth of CuAl2, with solid Al2O3 favoured; the co-reactant by itself, from the clean face, goes on depositing its own metal", "425 to 450 °C": "the cycles deposit an excess of the co-reactant's metal, with solid Al2O3 favoured; the co-reactant by itself, from the clean face, goes on depositing its own metal", "475 to 650 °C": "the cycles deposit an excess of the co-reactant's metal, off the film's composition, with solid Al2O3 favoured; the co-reactant by itself, from the clean face, goes on depositing its own metal"}, "°C": [100, 150, 200, 250, 300, 350, 400], "Cu in a cycle": [0.14, 0.56, 0.51, 1.1, 0, 0.0058, 0.014], "Al in a cycle": [0, 0.011, 0.012, 0.52, -0.0057, 0, 0], "Cu from the precursor alone, with no sink for its carbon": [0, 0.025, 0, 0, 0, 0, 0], "Cu from the precursor alone, if its residues can form solids, and its carbon graphite, with no barrier": [0, 0.025, 0, 0, 0, 0, 0], "atoms from Al(CH3)3 alone, in one dose after a long exposure of the clean face": [0, 0.35, 7.9, 96, 700, 3800, 15000], "still_changing_in_the_last_cycle": "50, 100, 150, 400 and 450 to 525 °C", "earlier_cycles_that_did_grow_where_the_last_doesn't,_if_ten_or_more": {"100 °C": 91}, "C left in broken ligands by its first dose": [0.65, 1.4, 2.4, 0.33, 0, 0.0056, 0.0093]}, "optB88-vdW": {"outcomes": {"50 °C": "no growth of CuAl2, with solid Al2O3 favoured", "75 to 125 °C": "no growth of CuAl2, with solid C favoured", "150 °C": "self-limited growth, off the film's composition, with solid C favoured", "175 to 200 °C": "no growth of CuAl2", "225 to 275 °C": "self-limited growth, off the film's composition", "300 °C": "self-limited growth, off the film's composition, with solid Al2O3 favoured", "325 °C": "self-limited growth, off the film's composition, with solid Al2O3 favoured; a dose converts or removes nearly all of the main solid within reach, so the amounts may depend on that assumed depth", "350 °C": "self-limited growth, off the film's composition, with solid Al2O3 favoured", "375 °C": "growth, off the film's composition, with solid Al2O3 favoured; the co-reactant by itself, from the clean face, goes on depositing its own metal", "400 °C": "growth, with solid Al2O3 favoured; the co-reactant by itself, from the clean face, goes on depositing its own metal", "425 to 450 °C": "growth, off the film's composition, with solid Al2O3 favoured; the co-reactant by itself, from the clean face, goes on depositing its own metal", "475 to 550 °C": "the cycles deposit an excess of the co-reactant's metal, off the film's composition, with solid Al2O3 favoured", "575 to 650 °C": "the cycles deposit an excess of the co-reactant's metal, off the film's composition, with solid Al2O3 favoured; a dose converts or removes nearly all of the main solid within reach, so the amounts may depend on that assumed depth"}, "°C": [100, 150, 200, 250, 300, 350, 400], "Cu in a cycle": [0, 0.79, 0.14, 0.53, 0.81, 1.2], "Al in a cycle": [0, 0, 0, 0.0083, 0.13, 0.64, 2.8], "Cu from the precursor alone, with no sink for its carbon": [0, 0.03, 0.063, 0.026, 0.016, 0.028, 0.016], "Cu from the precursor alone, if its residues can form solids, and its carbon graphite, with no barrier": [0, 0.03, 0.063, 0.027, 0.016, 0.015, 0.0085], "atoms from Al(CH3)3 alone, in one dose after a long exposure of the clean face": [0, 0, -0.035, 0, 0.014, 0.28, 2.8], "atoms a nm² in a cycle with longer doses of Cu(dmap)2": {"225 °C, where a longer dose's amounts are still changing": {"times as long": [10, 100], "Cu": [0.31, 0.68, 0.52], "Al": [0, 0.006, 0]}, "250 °C, where a longer dose's amounts are still changing": {"times as long": [10, 100], "Cu": [0.53, 0.42, 0.14], "Al": [0.0083, 0.0058, 0]}}, "atoms a nm² in a cycle with longer doses of Al(CH3)3": {"325 °C": {"times as long": [10, 100], "Cu": [1.1, 1.2, 1.3], "Al": [0.52, 1.3, 6.4]}, "350 °C": {"times as long": [10, 100], "Cu": [1.2, 1.2, 1.2], "Al": [0.64, 3.1, 24]}}, "still_changing_in_the_last_cycle": "125 to 175, 225 to 275 and 450 to 475 °C", "earlier_cycles_that_did_grow_where_the_last_doesn't,_if_ten_or_more": {"175 °C": 66, "200 °C": 62}, "where_the_layer_swings_from_cycle_to_cycle_so_that_the_last_ones'_mean_is_given": "425 °C", "C left in broken ligands by its first dose": [0, 4.8, 4.0, 0.026, 0, 0.015, 0.031], "at_125_°C_where_the_cycles_give_no_growth": {"left_on_each_nm2": {"O*": 5.0, "Cu*": 2.8, "Al(dmap)*": 2.5, "dmap*": 2.3}, "most_limiting_step": "None was found within a few cycles, but making dmap* → CH3N(CH3)CH2C(CH3)O* + H* ten times faster both ways helps later. Over the last 20 of 200 more cycles the mean growth is 0.031 with that haste, and -0.0022 without. No other step was followed so long."}}, "RPBE": {"outcomes": {"50 to 75 °C": "no growth of CuAl2, with solid Al2O3 favoured", "100 °C": "self-limited growth, off the film's composition, with solid C favoured", "125 to 250 °C": "no growth of CuAl2, with solid Al2O3 favoured", "275 °C": "self-limited growth, off the film's composition, with solid Al2O3 favoured", "300 °C": "growth, off the film's composition, with solid C favoured; the co-reactant by itself, from the clean face, goes on depositing its own metal", "325 °C": "growth, with solid C favoured; the co-reactant by itself, from the clean face, goes on depositing its own metal", "350 °C": "growth, off the film's composition, with solid C favoured; the co-reactant by itself, from the clean face, goes on depositing its own metal", "375 °C": "the cycles deposit an excess of the co-reactant's metal, with solid Al2O3 favoured; the co-reactant by itself, from the clean face, goes on depositing its own metal", "400 to 450 °C": "growth, off the film's composition, with solid Al2O3 favoured; the co-reactant by itself, from the clean face, goes on depositing its own metal", "475 to 650 °C": "the cycles deposit an excess of the co-reactant's metal, off the film's composition, with solid Al2O3 favoured; the co-reactant by itself, from the clean face, goes on depositing its own metal"}, "°C": [100, 150, 200, 250, 300, 350, 400], "Cu in a cycle": [0.24, 0.035, 0.034, 0.12, 0.66, 0.3, 0.19], "Al in a cycle": [-0.013, 0.0092, 0.014, 0.054, 0.37, 2.8, 23], "Cu from the precursor alone, with no sink for its carbon": [0.029, 0, 0, 0, 0, 0, 0], "Cu from the precursor alone, if its residues can form solids, and its carbon graphite, with no barrier": [0.023, 0, 0, 0, 0, 0, 0], "atoms from Al(CH3)3 alone, in one dose after a long exposure of the clean face": [0, 0, 0, 0.0051, 0.29, 3.4, 24], "atoms a nm² in a cycle with longer doses of Al(CH3)3": {"275 °C": {"times as long": [10, 100], "Cu": [0.28, 1.2, 0], "Al": [0.13, 1.1, 6.4]}}, "still_changing_in_the_last_cycle": "225 to 250 and 400 °C", "earlier_cycles_that_did_grow_where_the_last_doesn't,_if_ten_or_more": {"125 °C": 10, "150 °C": 11, "250 °C": 57}, "where_the_layer_swings_from_cycle_to_cycle_so_that_the_last_ones'_mean_is_given": "425 to 650 °C", "C left in broken ligands by its first dose": [0.006, 0.0095, 0.015, 0, 0, 0, 0], "at_75_°C_where_the_cycles_give_no_growth": {"left_on_each_nm2": {"O*": 4.2, "Cu*": 2.8, "Al(dmap)*": 2.5, "Cu(dmap)*": 1.7}, "most_limiting_step": "dmap* → CH3CHCH2N(CH3)CH3* + O*, in the dose and purge of H2. Its barrier on the bare face is 1.17 eV. Made ten times faster both ways, it raises the growth a few cycles later from 0.004 to 0.35, the most of 1 tried that pile up no residue. Over the last 20 of 200 more cycles the mean growth is 0.26 with that haste, and 0.0022 without."}}, "rev-vdW-DF2, if every adsorbate crowds every other": {"50 to 150 °C": "no growth of CuAl2, with solid Al2O3 favoured", "175 °C": "no growth of CuAl2, with solid C favoured", "200 to 600 °C": "no growth of CuAl2, with solid Al2O3 favoured", "625 to 650 °C": "no growth of CuAl2, with solid Al2O3 favoured; the co-reactant by itself, from the clean face, goes on depositing its own metal"}}, "one_simulated_cycle": {"about": "Cycle 100 of rev-vdW-DF2's simulation at 275 °C, on each nm². Only the largest amounts are given.", "doses": [{"dose": "Cu(dmap)2", "gases_given_off_less_taken_up": {"Cu(dmap)2(g)": -0.42, "Hdmap(g)": 0.0091, "CH3N(CH3)CH2C(CH3)O(g)": 0.0086}, "left_after_its_purge": {"O*": 15, "Cu*": 6.5, "Al(dmap)*": 0.83}, "change_in_solids": {"Cu(s)": 2.8, "Cu3Al(s)": -0.62, "Cu9Al4(s)": -0.051}}, {"dose": "Al(CH3)3", "gases_given_off_less_taken_up": {"CH3(g)": 0.92, "Al(CH3)3(g)": -0.86, "Al(dmap)(CH3)2(g)": 0.83}, "left_after_its_purge": {"O*": 15, "Cu*": 6.5}, "change_in_solids": {"Cu(s)": -2.4, "Cu3Al(s)": 0.64, "Cu9Al4(s)": 0.053}}, {"dose": "H2", "gases_given_off_less_taken_up": {}, "left_after_its_purge": {"O*": 15, "Cu*": 6.5}, "change_in_solids": {}}]}, "simulated_window_up_to_400_°C": {"rev-vdW-DF2": "none", "r²SCAN+rVV10": "none", "optB88-vdW": "none", "RPBE": "none", "agreement": "No functional has one.", "rev-vdW-DF2, if every adsorbate crowds every other": "none", "self-limited growth, without the window's other conditions": {"rev-vdW-DF2": "125 and 250 to 325 °C", "r²SCAN+rVV10": "50 to 75 and 125 °C", "optB88-vdW": "150 and 225 to 350 °C", "RPBE": "100 and 275 °C"}}}